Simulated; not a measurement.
{"formula": "CsAu", "space_group": "Pm-3m", "property": "the band gap as a Kohn–Sham gap plus an explicit derivative discontinuity", "method": {"name": "the GLLB-SC potential, starting from the crystal as relaxed in r²SCAN", "program": "GPAW 26.7.0", "run_in": "GLLB-SC", "in_general": "Kuisma and colleagues' potential (2010) models exact exchange, and jumps when an electron is added. It runs self-consistently on the ground state's structure, in any antiferromagnetic order, without spin–orbit coupling. Against measured gaps (Tran and Blaha's list, 2017), at measured cells, ours err by 0.35 eV without bias for 29 common s–p semiconductors. They average 0.8 eV too high for 19 wide-gap insulators, and 0.9 too low for four copper(I) compounds. GPAW gives the levels and the discontinuity, and our own scripts find the band edges. Any check in JDFTx uses pseudopotentials from an atomic solver of our own, since it can't read GPAW's files."}, "structure": {"cell": {"a": 4.274}, "sites": [["Cs", "1a", 0, 0, 0], ["Au", "1b", 0.5, 0.5, 0.5]], "relaxed_in": "r²SCAN", "starting_structure": "a measured one from the Crystallography Open Database"}, "values": {"band_gap_in_GLLB-SC_in_eV": 3.07, "excess_of_the_least_direct_gap_over_the_band_gap_in_GLLB-SC_in_eV": 0.46}, "notes_on_the_results": {"notes": ["Band gap in GLLB-SC, by GPAW, on the structure that r²SCAN gave: 3.07 eV, indirect, from R to X. The least direct gap is 3.54 eV, at R.", "The Kohn–Sham levels lie 2.06 eV apart, and the derivative discontinuity raises the empty ones by 1.02 eV.", "Band gap in r²SCAN itself, by our DFT code in the ground state: 1.32 eV, indirect, from R to X."]}, "run_times": {"this_calculation": ["GPAW, GLLB-SC ground state and band-edge search (2 atoms, 108 k-points): 16 s on 16 vCPUs (AMD EPYC)."]}}